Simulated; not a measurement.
{"material": "amorphous Si oxynitride with 56% N", "nominal_atomic_percent": {"N": 34.15, "O": 26.83, "Si": 39.02}, "how_its_cells_were_made": "The learned potential PET-MAD-S 1.6 cooled 6 melts of about 100 atoms (starting temperature 3900 to 4200 K) at 87 to 92 K/ps, with its pressure corrected to DFT's, to 45% of their starting temperature, and then to 300 K in a few ps. VASP, in r²SCAN+rVV10 without spin, then relaxed each glass's atoms and volume at 0 K. Springs kept the hot anions from pairing. So fast a quench leaves more disorder than a real glass has, and the composition may really crystallise or unmix.", "cells": 6, "density": {"method": "The volume that VASP's r²SCAN+rVV10 gave after the learned potential's quench.", "known_error": "It was 4% from the measured density (root mean square) in 45 oxide glasses and dense films.", "g_per_cm3": 2.87}, "thermal_conductivity": {"method": "Calculated by the harmonic theory of Allen and Feldman, in r²SCAN+rVV10 without spin, by our plane-wave PAW DFT code. That relaxed each cell's atoms again at its volume, to 0.003 eV/Å, and found its force constants by perturbation theory, at 500 eV and Γ. They were interpolated to 4×4×4 wavevectors, with the long-ranged forces of the Born charges. A mode's diffusivity sums its couplings to the others by the heat flux, and we gave that sum's delta function a Gaussian's standard deviation of 1.7 to 1.8 meV, which is four spacings of the lower half of the modes. The modes have Bose–Einstein statistics, and the structure is frozen at every temperature. Anharmonicity, the long free paths of sound waves, any electrons' heat and a film's interfaces are left out.", "known_error": "It usually reads low, and it failed its check on films. For about 55 bulk oxide glasses at room temperature, it gave a median 0.8 of the measured value, and 0.65 to 1.1 for eight in ten. About a quarter of those were measured as diffusivities, which we multiplied by our own heat capacities. For 19 oxide and nitride films the median was 0.8 too, but that range was 0.5 to 1.6, and it predicted the changes between one laboratory's films no better than assuming none. In–Zn and In–Ga–Zn oxides read 0.45 to 0.75, and no oxide of Hf or Zr could be checked. Other temperatures are nearly unchecked, and the cold values can be much lower still, as Si₃N₄'s was at 100 K.", "numerical_tests": "In tests on three to fourteen oxide cells each, other k-points, a higher cutoff or HSE06 moved the value at 300 K by under 2%. Twice the atoms moved Al₂O₃'s by 2%, and SiO₂'s by −1 ± 8%. VASP's force constants, with our own sum, agreed within 3% in two cells.", "cautions": ["Some of these results are doubtful; see the notes after them."], "at_300_k_w_per_m_k": 1.23, "its_standard_error_over_the_cells": 0.02, "by_cell_at_300_k_w_per_m_k": {"1": 1.21, "2": 1.23, "3": 1.25, "4": 1.17, "5": 1.24, "6": 1.31}, "thermal_diffusivity_at_300_k_mm2_per_s": 0.613, "by_temperature_w_per_m_k": {"100 K": 0.473, "150 K": 0.748, "200 K": 0.957, "250 K": 1.11, "300 K": 1.23, "400 K": 1.4, "500 K": 1.5, "600 K": 1.56}, "notes_on_the_results": {"cautions": ["In every cell, halving or doubling the Gaussian changes the value at 100 K by 11 to 16%."]}}, "minimum_thermal_conductivity": {"method": "Cahill and Pohl's formula, for comparison, with the speeds of sound from Voigt's averages of VASP's r²SCAN+rVV10 elastic constants. For those a learned potential proposed how the ions follow a strain.", "known_error": "For about 75 oxides and nitrides, the value at 300 K was a median 1.0 times the measured one, and 0.7 to 1.6 for eight in ten. Such cells' Young's moduli average about a fifth under the measured ones, so the speeds are probably a tenth low.", "longitudinal_and_transverse_speeds_km_per_s": [8.83, 5.15], "at_300_k_w_per_m_k": 1.5, "at_high_temperature_w_per_m_k": 2.1}, "thermodynamics": {"method": "Our harmonic sums over the same r²SCAN+rVV10 modes of our DFT code, at constant volume.", "known_error": "They weren't checked against measurements. They leave out anharmonicity, expansion, the glass transition and the configurational entropy.", "heat_capacity_j_per_g_k": {"100 K": 0.188, "150 K": 0.34, "200 K": 0.478, "250 K": 0.599, "300 K": 0.702, "400 K": 0.857, "500 K": 0.961, "600 K": 1.03}, "vibrational_entropy_at_300_k_j_per_k_and_mole_of_atoms": 11.0, "zero_point_energy_mev_per_atom": 109.0}, "vibrations": {"method": "Our sums over the same harmonic r²SCAN+rVV10 modes and Allen–Feldman diffusivities of our DFT code, with the cells pooled. A participation ratio is 1 where all atoms share a mode's energy equally.", "known_error": "They weren't checked against measurements. In four cells of various glasses, VASP's wavenumbers agreed within about 5 cm⁻¹ (root mean square). So small a cell describes the lowest band poorly, and overstates a localised mode's participation ratio.", "columns": ["per cent of the modes", "their mean diffusivity in mm²/s", "per cent of the conductivity at 300 K", "their mean participation ratio at Γ", "per cent of the infrared intensity at Γ, by the Born charges of every cell"], "by_wavenumber_per_cm": {"0 to 100": [1.5, 1.905, 8.1, 0.27, 0.1], "100 to 200": [8.8, 0.891, 21.5, 0.45, 0.5], "200 to 300": [11.9, 0.74, 22.6, 0.48, 1.2], "300 to 400": [13.4, 0.637, 19.7, 0.49, 3.4], "400 to 500": [12.2, 0.503, 12.3, 0.47, 6.8], "500 to 600": [7.2, 0.45, 5.4, 0.43, 5.0], "600 to 700": [7.6, 0.378, 3.9, 0.37, 5.2], "700 to 800": [8.6, 0.266, 2.5, 0.32, 11.6], "800 to 900": [8.2, 0.219, 1.5, 0.24, 22.4], "900 to 1000": [7.4, 0.218, 1.0, 0.19, 21.0], "1000 to 1100": [7.0, 0.249, 0.8, 0.19, 13.4], "1100 to 1200": [4.6, 0.246, 0.4, 0.13, 6.8], "1200 to 1300": [1.6, 0.141, 0.1, 0.05, 2.5], "1300 to 1400": [0.1, 0.057, 0.0, 0.02, 0.3]}}, "dielectric_response": {"method": "Perturbation theory in r²SCAN+rVV10 by our DFT code, on a shifted 2×2×2 mesh, with the ions' part from the harmonic modes at Γ. One soft mode can dominate that part in a cell, so these are medians over every cell.", "known_error": "These weren't themselves checked against measurements. In 356 oxide cells both constants were a median 2% above those of a method in VASP, whose static constant erred by about 25% against measured oxides. That one was 1.6 to 1.8 times too high for five of nine films with much La or Zr, and only 0.4 to 0.6 of the four highest measured constants, those of Nb₂O₅, SrTa₂O₆, LaLuO₃ and a bismuth borate.", "electronic_dielectric_constant": 3.34, "static_dielectric_constant": 7.0, "mean_born_charges_e": {"N": -2.25, "O": -1.89, "Si": 3.27}}, "run_times": ["r²SCAN+rVV10 relaxation, perturbation theory with a field and Allen–Feldman sums in our DFT code, 6 runs (97 to 100 atoms): 294 to 488 s each on 16 vCPUs (AMD EPYC, Intel Xeon)."]}